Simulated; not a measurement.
{"formula": "CaMoO4", "space_group": "I4_1/a", "property": "the elastic constants, and the bulk, shear and Young's moduli", "method": {"name": "small strains, starting from the crystal as relaxed in r²SCAN", "program": "VASP 6.6.1", "run_in": "r²SCAN", "as_run": ["VASP strained the relaxed crystal, in r²SCAN."], "in_general": "The cell is strained slightly along each independent direction, its atoms are relaxed, and the elastic constants are read from the stresses, in the ground state's own method and magnetic order. The moduli are Hill's means for a dense polycrystal at 0 K. They say how a perfect crystal gives at first, and nothing of when it yields or breaks. Our DFT code, VASP or ABINIT gives the forces and stresses, and our own scripts fit the constants to them. Outside our DFT code they also relax the atoms, and they correct VASP's stress for its cutoff."}, "notes": ["VASP strained the relaxed crystal, in r²SCAN."], "structure": {"origin_choice": 2, "cell": {"a": 5.226, "c": 11.379}, "sites": [["Ca", "4a", 0, 0.25, 0.125], ["Mo", "4b", 0, 0.25, 0.625], ["O", "16f", 0.1508, 0.0074, 0.7098]], "relaxed_in": "r²SCAN", "starting_structure": "a measured one from the Crystallography Open Database"}, "values": {"bulk_modulus_in_GPa": 84, "shear_modulus_in_GPa": 40, "Young's_modulus_in_GPa": 105}, "notes_on_the_results": {"notes": ["Elastic constants in GPa (atoms relaxed under strains of about 1%, x along a and y in the plane of a and b): C₁₁ = 150, C₁₂ = 64.7, C₁₃ = 49.8, C₃₃ = 132, C₄₄ = 36.7, C₆₆ = 45.7, C₁₆ = −14.9.", "A polycrystal, by Hill's mean: bulk modulus 84.1 GPa, shear modulus 40.5 GPa, Young's modulus 105 GPa, Poisson's ratio 0.29."]}, "run_times": {"this_calculation": ["The learned potential PET-OMat, finite-difference Hessian to precondition DFT's relaxation, 5 runs (12 atoms): 9 to 12 s each on 4 vCPUs, summing to 50 s.", "VASP, r²SCAN relaxation in a fixed cell for the elastic constants, 5 runs (12 atoms, 128 k-points): from 2.3 min (2 steps) to 9.2 min (4 steps) on 16 vCPUs, summing to 31 min.", "Together these used 8.2 vCPU-hours."]}}